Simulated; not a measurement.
{"formula": "KCrP2SeS6", "space_group": "C2", "property": "orbital make-up of the electronic states", "method": {"name": "r²SCAN+rVV10, with Löwdin's projections of the states", "program": "our DFT code", "known_error": "In our tests on 61 crystals, our DFT code and VASP agreed within 0.05 eV on a centre and 1 point on a share nine times in ten, but another choice of orbitals often changes a share by 10 to 60% of itself, and typically moves a centre by 0.1 eV, or by 0.3 for an early metal's d and 0.7 for a metal's p."}, "notes": ["Our DFT code projects the states on free atoms' orbitals, made orthogonal by Löwdin's method, and our own script averages over energy, so counts and shares are approximate.", "A shell's centre is the mean energy of the middle 80% of its filled states, over all its element's atoms, and its marks are the means around their 10% and 90% points. Its count includes its share of the bonds, so a formally empty shell has one too.", "Energies are from the valence-band top, and states are counted down to −17 eV. A shell may have gaps between its marks, so its centre is a mean and needn't be a level. Weight in a distant band can pull a mark far out, and the centre too.", "The shares of the highest filled and the lowest empty state are means over any states that are degenerate with them. Those within 0.3 eV can differ, since a flatter band nearby can outweigh that state.", "The rest of the states lies in shells that aren't named, such as most elements' outer s, or in no orbital, as between the atoms. Most metals' empty p shells aren't projected on, so their neighbours' counts and shares take in part of that weight.", "These states are calculated without spin–orbit coupling, which would split Se 4p.", "The remaining notes are on the crystal's structure and ground state.", "Without a U, the gap in r²SCAN+rVV10 of a compound with moments on an open d shell can be several times too narrow.", "r²SCAN+rVV10 can choose the wrong magnetic order, or give one to a crystal that really has none."], "structure": {"cell": {"a": 8.728, "b": 9.534, "c": 6.346, "beta": 97.53}, "sites": [["K", "2a", 0, 0, 0], ["Cr", "2b", 0, 0.3743, 0.5], ["P", "4c", 0.207, 0.7222, 0.5817], ["Se", "2b", 0, 0.8689, 0.5], ["S", "4c", 0.1472, 0.5468, 0.728], ["S", "4c", 0.1544, 0.3455, 0.2141], ["S", "4c", 0.1792, 0.2024, 0.6744]], "relaxed_in": "r²SCAN+rVV10", "starting_structure": "a calculated one from the Open Quantum Materials Database"}, "values": {"filled_shells": {"K 3p": {"electrons_per_atom": 6.0, "centre_eV": -13.15, "lower_mark_eV": -13.3, "upper_mark_eV": -12.9}, "Cr 3d": {"electrons_per_atom": 4.7, "centre_eV": -1.79, "lower_mark_eV": -4.9, "upper_mark_eV": -0.2}, "P 3p": {"electrons_per_atom": 2.8, "centre_eV": null, "lower_mark_eV": null, "upper_mark_eV": -3.7}, "Se 4p": {"electrons_per_atom": 4.3, "centre_eV": -2.65, "lower_mark_eV": -6.6, "upper_mark_eV": -0.5}, "S 3p": {"electrons_per_atom": 4.6, "centre_eV": -2.46, "lower_mark_eV": -5.9, "upper_mark_eV": -0.5}}, "shares_within_0.3_eV_of_the_valence_band_top_percent": {"S 3p": 63, "Cr 3d": 25, "Se 4p": 9, "P 3p": 1, "the rest": 3}, "shares_within_0.3_eV_of_the_conduction_band_bottom_percent": {"Cr 3d": 50, "S 3p": 33, "P 3p": 4, "Se 4p": 2, "the rest": 11}, "shares_of_the_highest_filled_state_percent": {"S 3p": 66, "Cr 3d": 22, "Se 4p": 9, "the rest": 3}, "shares_of_the_lowest_empty_state_percent": {"Cr 3d": 54, "S 3p": 31, "P 3p": 5, "the rest": 10}}, "ground_state": {"method": "r²SCAN+rVV10", "program": "our DFT code", "energy_above_hull_meV_per_atom": 1, "magnetic_order": "antiferromagnetic"}, "notes_on_the_results": {"notes": ["Part of P 3p lies far down, among the s bands, which pull its lower mark down to −13.1 eV, and can pull its centre too, which comes out at −7.45 eV, so neither is given as a value.", "The highest energy at which K 3p holds most of the states is −13.06 eV, with no empty range between that and the next filled states."]}, "run_times": {"this_property": ["Our DFT code, r²SCAN+rVV10 single point with density of states (22 atoms, 36 k-points, 378-point k-mesh for the density of states, spin-polarised): 7.0 min on 16 vCPUs (Intel Xeon)."]}}